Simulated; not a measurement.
{"formula": "Ni3Au2In2", "space_group": "R-3m", "property": "Mössbauer parameters", "of": {"nucleus": "197Au"}, "method": {"name": "r²SCAN", "program": "dft", "known_error": "Those of linear gold(I) were 11 to 38% too small, and those of square-planar gold(III) up to 1.9 mm/s off, most of all where the measured one is near zero."}, "notes": ["Spin–orbit coupling is left out, which can move the gradients at and beside Au and In. In our tests it moved some heavy elements' by next to nothing, and Bi's in Bi₂Se₃ by over half."], "values": {"sites": {"Au": {"isomer_shift_mm_per_s": null, "quadrupole_splitting_mm_per_s": -1.01, "Vzz_1e21_V_per_m2": -9.54, "asymmetry": 0, "Vzz_axis": "along c (towards a neighbouring Ni)"}}}, "structure": {"cell": {"a": 4.342, "c": 20.233}, "sites": [["Ni", "3a", 0, 0, 0], ["Ni", "6c", 0, 0, 0.2589], ["Au", "6c", 0, 0, 0.1301], ["In", "6c", 0, 0, 0.3897]], "relaxed_in": "r²SCAN", "starting_structure": "a calculated one from the Alexandria database"}, "ground_state": {"method": "r²SCAN", "program": "dft", "energy_above_hull_meV_per_atom": 108, "magnetic_order": "none"}, "notes_on_the_results": {"notes": ["The parameters are for atoms at rest. Velocities are for the γ ray of 77.3 keV. The splitting has the sign of eQVzz, for the ground level's tabulated quadrupole moment Q of +547 mb (Stone, IAEA, INDC(NDS)-0833, 2021).", "At Au the isomer shift comes out as +1.65 mm/s.", "By Löwdin's projections in the DFT code, Au's d orbitals hold 9.68 electrons, and dxy + dx²−y² − (dxz + dyz)/2 − dz² is +0.03, with z along the axis of Vzz. These counts move charge from anions to cations, so they compare only between sites with like neighbours, and to about 0.03 electron. A positive imbalance makes Vzz more positive, but uneven p orbitals, which aren't counted, often outweigh it.", "The isomer shift is against a source in Pt, from the density at the nucleus by a straight line that is fitted to the measured shifts of 12 sites. It misses those by nearly a fifth of their range, so the shift isn't given as a value."]}, "run_times": {"this_property": ["r²SCAN single point with electric field gradients (7 atoms, 4,000 k-points): 38 s on 4 vCPUs (Intel Xeon).", "r²SCAN single point with electric field gradients on a coarser k-mesh as a check (7 atoms, 2,048 k-points): 32 s on 4 vCPUs (Intel Xeon).", "r²SCAN single point (7 atoms, 864 k-points): 18 s on 4 vCPUs (AMD EPYC).", "Together these used 5.9 vCPU-minutes."]}}